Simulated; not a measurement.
{"formula": "Y12Co6Ag", "space_group": "Im-3", "property": "magnetic moments under pressure", "method": {"name": "r²SCAN, from cells of slightly less and more volume with the shape and atoms relaxed, at 0 K", "program": "dft", "known_error": "In our tests of r²SCAN on three strongly magnetic metals, the net moment's fall with pressure was within 12% of the measured one in two of them, but three times too small in YFe₂, and in 29 crystals whose d ln m/d ln V was 1 or more, another meta-GGA found no magnetic order in half, and typically differed by a factor of two in the rest."}, "notes": ["The remaining notes are on the crystal's structure and ground state.", "r²SCAN puts the magnetic metals Cr, Fe and Co too low in energy beside many of their compounds, so one that has been made can seem unstable, most of all where that element is among its competing phases.", "r²SCAN can give a metal moments that are too large, or that the real one lacks, and can choose the wrong order."], "values": {"log_moment_slope_with_log_volume": 3.69, "hydrostatic_bulk_modulus_GPa": 48.3}, "structure": {"cell": {"a": 9.703}, "sites": [["Y", "24g", 0, 0.1924, 0.3023], ["Co", "12e", 0.1113, 0, 0.5], ["Ag", "2a", 0, 0, 0]], "relaxed_in": "r²SCAN", "starting_structure": "a calculated one from the Alexandria database"}, "ground_state": {"method": "r²SCAN", "program": "dft", "energy_above_hull_meV_per_atom": 32, "magnetic_order": "ferrimagnetic"}, "notes_on_the_results": {"notes": ["With 2% less and more volume (steps of 0.02 in ln V), and the shape and atoms relaxed, in the same magnetic order, the pressure changes by +1.01 and −0.93 GPa, which is a bulk modulus of 48.3 GPa.", "The integral of the spin density's size, which is 0.64 μB per atom, changes by −7.87% when squeezed and by +6.88% when stretched, so d ln m/d ln V is 3.69. The net moment changes by +0.075 and −0.129 μB per formula unit."]}, "run_times": {"this_property": ["r²SCAN relaxation in a fixed cell, 3 runs (19 atoms, 6×6×6 k-mesh, spin-polarised): from 40 s (2 steps) to 55 s (4 steps) on 16 vCPUs (AMD EPYC), summing to 2.3 min."]}}